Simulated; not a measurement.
{"formula": "Sr3Ru2Ge7", "space_group": "Cmmm", "property": "relaxed structure and formation energy", "method": {"name": "r²SCAN", "program": "dft", "known_error": "On alloys and other crystals with few anions or none in our tests, it missed measured formation enthalpies by 0.05 eV per atom and volumes by 1.5% on average. Its competing phases and elements may have used any of our builds. Put on one zero, their energies agreed within 0.13 meV per atom in nine of ten, but about one magnetic run in fifty ended in another state."}, "notes": ["A learned potential took the relaxation's first steps, and DFT finished it. No distortion of lower symmetry was looked for, except any that an order of spins or orbitals brings, so the crystal may be unstable against one.", "The hull is built from a list of measured and predicted phases of these elements, in the same method. Most of those were relaxed by a learned potential and then loosely by DFT, which in a few left the potential's cell as it was.", "In our tests the cohesive energies of 22 transition metals missed by 0.4 eV per atom on average, and a compound carries its elements' errors in proportion.", "The states at the Fermi level are averaged over about 0.1 eV.", "A label such as Sr1 counts that element's sites, in the structure's order.", "The formation energy is relative to fcc Sr (ferromagnetic in r²SCAN, unlike the real metal; the moments lower that metal by about 8 meV per Sr atom), hcp Ru and diamond Ge.", "Our list of phases has no other structure of this formula, so none was compared."], "values": {"formation_energy_eV_per_atom": -0.392, "energy_above_hull_meV_per_atom": 139, "cohesive_energy_eV_per_atom": 4.15, "band_gap_eV": 0.0, "states_at_fermi_level_per_eV_per_atom": 0.48, "unenhanced_sommerfeld_coefficient_mJ_per_K2_per_mol_of_atoms": 1.14, "density_g_per_cm3": 6.25, "volume_Å3_per_atom": 21.56, "magnetic_order": "none", "dimensions_of_bonding": 3, "is_polar": false, "nearest_neighbours_Å": {"Ru–Ge": 2.42, "Sr–Ge": 3.13}, "neighbours": {"Sr1": "12 Ge (4 at 3.13, 4 at 3.14 and 4 at 3.22 Å) and 2 Ru at 3.33 Å", "Sr2": "10 Ge at 3.29 to 3.42 Å and 4 Ru at 3.47 Å", "Ru": "5 Ge (2 at 2.42, 1 at 2.45 and 2 at 2.50 Å) and 5 Sr (1 at 3.33 and 4 at 3.47 Å)", "Ge1": "4 Sr at 3.14 Å and 8 Ge (4 at 3.15 and 4 at 3.20 Å) [cuboctahedron]", "Ge2": "1 Ru at 2.45 Å, 2 Ge at 2.68 Å and 6 Sr (4 at 3.29 and 2 at 3.40 Å)", "Ge3 and Ge4": "2 Ru at 2.42 to 2.50 Å (127 to 131° apart), 4 Sr at 3.13 to 3.42 Å and 6 Ge at 3.14 to 3.20 Å"}, "lowest_mixture_of_other_formulas": [{"formula": "SrGe2", "space_group": "P-3m1", "share_of_atoms": 0.583, "formation_energy_eV_per_atom": -0.572, "structure_is_from": "the Materials Project"}, {"formula": "SrRu2Ge2", "space_group": "I4/mmm", "share_of_atoms": 0.278, "formation_energy_eV_per_atom": -0.547, "structure_is_from": "the Materials Project"}, {"formula": "Ru2Ge3", "space_group": "Pbcn", "share_of_atoms": 0.139, "formation_energy_eV_per_atom": -0.326, "structure_is_from": "the Materials Project"}], "energy_above_that_mixture_meV_per_atom": 139}, "structure": {"cell": {"a": 4.343, "b": 26.228, "c": 4.544}, "sites": [["Sr", "2a", 0, 0, 0], ["Sr", "4j", 0, 0.3167, 0.5], ["Ru", "4i", 0, 0.1268, 0], ["Ge", "2c", 0.5, 0, 0.5], ["Ge", "4i", 0, 0.2201, 0], ["Ge", "4i", 0, 0.4142, 0], ["Ge", "4j", 0, 0.0871, 0.5]], "relaxed_in": "r²SCAN", "before_relaxation": {"source": "a calculated one from the Alexandria database", "space_group": "Cmmm", "cell": {"a": 4.399, "b": 26.324, "c": 4.562}, "sites": [["Sr", "2a", 0, 0, 0], ["Sr", "4j", 0, 0.317, 0.5], ["Ru", "4i", 0, 0.1265, 0], ["Ge", "2c", 0.5, 0, 0.5], ["Ge", "4i", 0, 0.22, 0], ["Ge", "4i", 0, 0.4151, 0], ["Ge", "4j", 0, 0.0869, 0.5]]}}, "notes_on_the_results": {"notes": ["No lower state came from starting with parallel or opposed spins."]}, "run_times": {"relaxation_and_ground_state": ["The learned potential PET-MAD, first guess at the structure, which DFT may not use (12 atoms): 14 s on 4 vCPUs (AMD EPYC).", "r²SCAN single point, 7 runs (12 atoms): from 16 s (120 k-points, light settings) to 31 s (120 k-points, spin-polarised, light settings) on 4 vCPUs, summing to 2.6 min.", "r²SCAN single point, 6 runs: from 7 s (12 atoms, 432 k-points) to 21 s (24 atoms, 100 k-points, spin-polarised, light settings) on 16 vCPUs (AMD EPYC), summing to 79 s.", "r²SCAN relaxation (12 atoms, 243 k-points, 6 steps): 15 s on 16 vCPUs (Intel Xeon).", "r²SCAN single point with band energies (12 atoms, 243 k-points, bands at 182 k-points): 10 s on 16 vCPUs (AMD EPYC).", "Together these used 39 vCPU-minutes."]}}